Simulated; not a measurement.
{"formula": "Ni2As3", "space_group": "R-3c", "property": "relaxed structure and formation energy", "method": {"name": "r²SCAN", "program": "dft", "known_error": "On compounds other than oxides and halides in our tests, it missed measured formation enthalpies by 0.06 eV per atom and volumes by 1.6% on average. Its competing phases and elements may have used any of our builds. Put on one zero, their energies agreed within 0.13 meV per atom in nine of ten, but about one magnetic run in fifty ended in another state."}, "notes": ["A learned potential took the relaxation's first steps, and DFT finished it. No distortion of lower symmetry was looked for, except any that an order of spins or orbitals brings, so the crystal may be unstable against one.", "The hull is built from a list of measured and predicted phases of these elements, in the same method. Most of those were relaxed by a learned potential and then loosely by DFT, which in a few left the potential's cell as it was.", "In our tests the cohesive energies of 22 transition metals missed by 0.4 eV per atom on average, and a compound carries its elements' errors in proportion.", "The states at the Fermi level are averaged over about 0.1 eV.", "The formation energy is relative to ferromagnetic fcc Ni and black As (not its usual form).", "Our list of phases has no other structure of this formula, so none was compared."], "structure": {"cell": {"a": 6.181, "c": 14.223}, "sites": [["Ni", "12c", 0, 0, 0.1579], ["As", "18e", 0.3295, 0, 0.25]], "relaxed_in": "r²SCAN", "before_relaxation": {"source": "a calculated one from the Alexandria database", "space_group": "R-3c", "cell": {"a": 6.241, "c": 14.346}, "sites": [["Ni", "12c", 0, 0, 0.1587], ["As", "18e", 0.331, 0, 0.25]]}}, "values": {"formation_energy_eV_per_atom": -0.201, "energy_above_hull_meV_per_atom": 87, "cohesive_energy_eV_per_atom": 3.78, "band_gap_eV": 0.0, "states_at_fermi_level_per_eV_per_atom": 0.46, "unenhanced_sommerfeld_coefficient_mJ_per_K2_per_mol_of_atoms": 1.08, "density_g_per_cm3": 7.24, "volume_Å3_per_atom": 15.69, "magnetic_order": "none", "dimensions_of_bonding": 3, "is_polar": false, "nearest_neighbours_Å": {"Ni–As": 2.33}, "neighbours": {"Ni": "6 As (3 at 2.33 and 3 at 2.42 Å) and 1 Ni at 2.62 Å [NiAs₆ octahedron, angles 82 to 101°]", "As": "4 Ni (2 at 2.33 and 2 at 2.42 Å)"}, "lowest_mixture_of_other_formulas": [{"formula": "NiAs2", "space_group": "Pnnm", "share_of_atoms": 0.729, "formation_energy_eV_per_atom": -0.28, "structure_is_from": "the Materials Project"}, {"formula": "Ni11As8", "space_group": "P4_12_12", "share_of_atoms": 0.271, "formation_energy_eV_per_atom": -0.309, "structure_is_from": "the Materials Project"}], "energy_above_that_mixture_meV_per_atom": 87}, "notes_on_the_results": {"notes": ["Through its 6 As, Ni shares a face with 1 Ni, edges with 3 Ni, and corners with 9 Ni (Ni–As–Ni 126 to 129°).", "No lower state came from starting with parallel spins."]}, "run_times": {"relaxation_and_ground_state": ["The learned potential PET-OMat, first guess at the structure, which DFT may not use (10 atoms): 8 s on 4 vCPUs (AMD EPYC).", "r²SCAN single point, 5 runs (10 atoms): from 5 s (6×6×6 k-mesh, light settings) to 20 s (6×6×6 k-mesh, spin-polarised, light settings) on 4 vCPUs, summing to 49 s.", "r²SCAN relaxation (10 atoms, 7×7×7 k-mesh, 5 steps): 14 s on 16 vCPUs (Intel Xeon).", "r²SCAN single point with band energies (10 atoms, 7×7×7 k-mesh, bands at 162 k-points): 8 s on 16 vCPUs (AMD EPYC).", "Together these used 9.7 vCPU-minutes."]}}